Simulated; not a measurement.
{"formula": "ZnMnAsO6", "space_group": "P-31c", "property": "magnetic ground state among collinear orders", "method": {"name": "r²SCAN+U (U = 1.7 eV on Mn)", "program": "dft", "known_error": "On oxides and halides with a U in our tests, it told rightly whether a magnet has a net moment or is an antiferromagnet in 158 of 184, missed measured ordered moments by 0.3 μB on average, and gave an order to 10 of 11 that really have none. Its competing phases and elements may have used any of our builds. Put on one zero, their energies agreed within 0.13 meV per atom in nine of ten, but about one magnetic run in fifty ended in another state."}, "notes": ["The moments are spins alone, and a site's is that within a sphere whose radius is about 0.4 of its atom's shortest bond.", "The polarisation is averaged over about 0.1 eV."], "caution": "Some of these results are doubtful; see the notes after them.", "values": {"magnetic_order": "ferromagnetic", "kind_of_order_is_decided_in_this_method": true, "net_moment_μB_per_formula_unit": 2.0, "magnetisation_T": 0.26, "site_moments_μB": {"Mn": 2.53, "O": -0.15}, "spin_polarisation_at_fermi_level_percent": 100, "whole_band_gap_of_the_insulating_spin_eV": 3.09, "list_of_orders": [{"order": "parallel spins", "energy_meV_per_magnetic_atom": 0}, {"order": "spins opposed in none of the Mn–Mn pairs at 4.85 Å and half at 5.18 Å", "energy_meV_per_magnetic_atom": 59}, {"order": "spins opposed in 2/3 of the Mn–Mn pairs at 4.85 Å and 1/3 at 5.18 Å", "energy_meV_per_magnetic_atom": 104}, {"order": "spins opposed in 2/3 of the Mn–Mn pairs at 4.85 Å and half at 5.18 Å", "energy_meV_per_magnetic_atom": 105}]}, "structure": {"cell": {"a": 4.853, "c": 8.722}, "sites": [["Zn", "2b", 0, 0, 0], ["Mn", "2c", "1/3", "2/3", 0.25], ["As", "2d", "2/3", "1/3", 0.25], ["O", "12i", 0.0088, 0.3633, 0.6352]], "relaxed_in": "r²SCAN+U (U = 1.7 eV on Mn)", "starting_structure": "a calculated one from the Alexandria database"}, "ground_state": {"method": "r²SCAN+U", "program": "dft", "energy_above_hull_meV_per_atom": 101}, "notes_on_the_results": {"notes": ["By their coarse meshes of k-points, the list's energies can be several meV off.", "This is the lowest state found from 14 collinear starts. The list's distances and energies, per Mn, are from rougher runs with fewer k-points, on the structure relaxed from parallel spins. With the two compared states relaxed and with the full k-points, the best other state lies 44 meV per Mn higher. The list leaves out further states, from +132 up.", "The electrons with a U may settle in several states, and this is the lowest that a search found in this cell.", "It is a half-metal, with its gap in the minority spin.", "The crystal comes out as a metal with its U, which suits insulators: a U favours moments, and an order of charges or orbitals that would open a gap can be missed."]}}